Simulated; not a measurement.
{"title": "Co-reactant's ligand exchange, on hydroxylated wurtzite ZnO(0001), with 5.6 bridging OH per nm²: first InCl₃ monomer binds at O–H and loses Cl as HCl; and in this step H₂O replaces the grafted group's Cl with OH, releasing HCl", "sort": "co-reactant's ligand exchange", "process": "Steps of this sort occur in a co-reactant's half-cycle of atomic layer deposition. These molecules and this surface are one of many combinations that were calculated for comparison, and need not be a working process.", "equation": "O–InCl₂* + H₂O → O–InCl(OH)* + HCl", "notation": "A star marks what is bound to the surface. The atoms before a grafted atom count the surface's hydrogens that its ligands have taken, and it may be bonded to more.", "surface": "hydroxylated wurtzite ZnO(0001), with 5.6 bridging OH per nm², carrying the product of O–H* + InCl₃ → O–InCl₂* + HCl. Its In atom is bonded to one O and one OH of the face's own", "molecules": ["InCl₃, indium trichloride", "H₂O, water", "HCl, hydrogen chloride"], "series": [{"series": "on several surfaces: first InCl₃ monomer binds at X–H and loses Cl as HCl; and in this step H₂O replaces the grafted group's Cl with OH, releasing HCl", "what_changes": "the surface", "here": "hydroxylated wurtzite ZnO(0001), with 5.6 bridging OH per nm²"}, {"series": "on hydroxylated wurtzite ZnO(0001), with 5.6 bridging OH per nm²: first MCl₃ binds at O–H and loses Cl as HCl; and in this step H₂O replaces the grafted group's Cl with OH, releasing HCl", "what_changes": "the central atom M", "here": "In"}, {"series": "on hydroxylated wurtzite ZnO(0001), with 5.6 bridging OH per nm²: first InL₃ binds at O–H and loses L as HL; and in this step H₂O replaces the grafted group's L with OH, releasing HL", "what_changes": "the ligand L", "here": "Cl"}], "method": {"slab": "The slab was cut from the bulk crystal, with 4 bilayers, of which the lowest 2 are held. It has one OH for every two top Zn, at places that were sought with the learned potential PET-MAD and ranked in r²SCAN+rVV10. Its back has H on half of the O, which fills its bands. The cell has r²SCAN+rVV10's own lattice constants. The slab is undoped, so the field of the crystal's spontaneous polarisation isn't screened by carriers. For this record DFT relaxed all but the 54 held atoms of the slab's 116 (InZn₄₈H₁₁O₅₄Cl₂), in a periodic cell of 11.17 by 11.17 Å at 120° (1.08 nm²) that is 32.5 Å high.", "dft": "Plane-wave PAW DFT in our DFT code, with a cutoff of 540 eV (around which the plane waves fade out), the Γ point alone, Gaussian smearing of 0.01 eV and a dipole correction. Each gas is one molecule in a box, at the same cutoff. Structures were converged on r²SCAN+rVV10's own forces, to 0.03 eV/Å unless a doubt says otherwise, by our optimiser, in which a learned potential only chooses the next point. Each energy is then a single point with a search for lower electronic states, magnetic ones included. The values in HSE06-D3(BJ), rev-vdW-DF2, RPBE and ωB97M-V are such single points on r²SCAN+rVV10's structures, and not those methods' own minima or saddles. RPBE has no dispersion term, so can put a state that dispersion binds, as it does a large adsorbed molecule, far too high.", "search": "Paths were searched with the potential PET-MAD (PET-MAD-S 1.6, learned from r²SCAN without spin), with D3(BJ) added. From 6 choices of reacting atoms it relaxed 306 poses with the bonds half made, tried to climb from 54 of them to saddles, and drove the bonds from 30 other starts, and found 14 paths, repeats included. The choices were of these sorts: at the grafted In, with the molecule's hydrogen going straight to the Cl; at the grafted In, with the molecule's proton passed on by an OH bonded to one In and one Zn; at the grafted In, with the molecule's proton passed on by an OH bonded to three Zn. A second learned potential made 158 further searches for saddles and relaxed 200 poses of the adsorbed gas. 9 of the lowest paths were then tried in DFT. A path, or another reaction altogether, may exist.", "zero_point_terms": "They are harmonic, from the vibrations of 13 atoms at and around the reacting bonds, with all the others held. Each is for r²SCAN+rVV10's own states, and needn't suit a method whose value is between others.", "warnings": "The optimiser's points go through the program's interface for dynamics, which can warn of a trajectory's energy whenever the search jumps to an unrelated structure. A real change of electronic state at a given structure shows against its single point, and is then listed as a doubt."}, "known_errors": ["This sort of step missed our check against measurements. Against 4 measured apparent activation energies, of silanes with silica's OH and of water with Al–CH₃, with zero-point terms added, r²SCAN+rVV10 was off by 0.27 eV on average (31% of their mean size), and too low in 2. On the same structures the error was 0.26 eV (30%) in HSE06-D3(BJ), 0.28 eV (33%) in rev-vdW-DF2, 0.48 eV (56%) in RPBE. Of 5 differences over 0.3 eV between those cases, r²SCAN+rVV10 had the right sign in 3, and was off by 0.45 eV (55%) on average. One reference was measured in supercritical CO₂, and one is our slope through two measured rates. No barrier of a metal precursor, or on a nitride, was checked. As a rough test of energies, one molecule's ligand exchanges in r²SCAN+rVV10 released this share of a whole cycle's measured heat, which includes the film's condensation: 72% for Al₂O₃.", "In 97 random steps of this kind, searched with one potential, a second search with twice the tries found a path more than 0.1 eV lower, or one with no barrier, in 16, where barriers averaged 0.9 eV. Three slower ones hadn't ended, and neither search can find a mechanism that wasn't among its routes.", "On our structures, mostly of non-metals, VASP's single points repeated 133 of r²SCAN+rVV10's barriers to 0.008 eV on average (1% of their mean size), and 159 reaction energies to 0.012 eV (1%). A finer k-mesh moved such values by under 0.01 eV on average (under 1%), and by 0.17 eV at most.", "Energies are electronic ones, extrapolated to no smearing, with no zero-point, thermal or entropy terms and no spin–orbit coupling. They hold for this slab and coverage, and the slab's size wasn't varied for this case."], "reacting_bonds": {"where_the_product's_search_began": "at the grafted In, with the molecule's hydrogen going straight to the Cl", "bonds_to_form": ["H118–Cl116", "In114–O117"], "bonds_to_break": ["O117–H118"], "bonds_free_to_break_or_stay": ["Zn92–Cl116", "In114–Cl116"]}, "outcome": "No path for this step was found, so the barrier is unknown. One search ended thus: “The search hadn't ended after 540 DFT calculations.” The surface after the step is the product that the potential put first, relaxed by DFT. The lowest product found is another.", "values": [{"quantity": "barrier", "definition": "No path was found.", "eV": null}, {"quantity": "adsorption energy", "definition": "The energy of the adsorbed complex less that of the reactants apart. It's negative where the gas binds. The value includes a change of the surface's own, in which Zn95–O103 and Zn95–O107 parted. Only places near the reacting sites were searched.", "eV": {"r²SCAN+rVV10": -1.31, "HSE06-D3(BJ)": -1.33, "rev-vdW-DF2": -1.22, "RPBE": -0.78, "ωB97M-V": -1.2}, "agreement": "The slab's 4 methods with dispersion agree on the sign, and span 0.13 eV, or 10% of r²SCAN+rVV10's value. RPBE, without dispersion, has the same sign as r²SCAN+rVV10.", "zero_point_term_to_add_eV": {"r²SCAN+rVV10": 0.15}}, {"quantity": "reaction energy", "definition": "The energy of the products apart less that of the reactants apart. It's negative where the step releases energy.", "eV": {"r²SCAN+rVV10": 0.77, "HSE06-D3(BJ)": 0.89, "rev-vdW-DF2": 0.75, "RPBE": 0.73, "ωB97M-V": 0.8}, "agreement": "The slab's 4 methods with dispersion agree on the sign, and span 0.14 eV, or 18% of r²SCAN+rVV10's value. RPBE, without dispersion, has the same sign as r²SCAN+rVV10.", "zero_point_term_to_add_eV": {"r²SCAN+rVV10": -0.05}}, {"quantity": "reaction energy to the lowest product found", "definition": "The same equation's energy, to the lowest product of a separate search over sites and conformers, which a learned potential proposed and DFT relaxed. No path to that product was calculated. This case's series take this value. Its route or site, before it relaxed: at the grafted In, with the molecule's proton passed on by an OH bonded to three Zn. In it Zn92 is bonded to O103, O83, O85 and O80; O108 is bonded to H118, Zn101, Zn91 and Zn96; In114 is bonded to O103, O117, O106 and Cl115; O117 is bonded to H119, Zn97 and In114; H118 is bonded to O108.", "eV": {"r²SCAN+rVV10": 0.71, "HSE06-D3(BJ)": 0.82, "rev-vdW-DF2": 0.67, "RPBE": 0.64, "ωB97M-V": 0.72}, "agreement": "The slab's 4 methods with dispersion agree on the sign, and span 0.15 eV, or 21% of r²SCAN+rVV10's value. RPBE, without dispersion, has the same sign as r²SCAN+rVV10."}], "states": {"about": "All of these are r²SCAN+rVV10's, unless a key names another method. An atom's number is its place in the cell, and a bonded neighbour is any atom within about 1.3 times the sum of the covalent radii, which at a saddle can be a mere contact. Energies count from the surface before the step, with any arriving gas far away. Stiff vibrations are the harmonic ones above 1300 cm⁻¹, of the atoms around the reacting bonds alone. A slab's gap and edges are those of the whole thin slab at its k-points, surface states and underside included, so they aren't the material's own. Where a molecule has no bound empty level, its LUMO is a state of its box. The dipole is the whole cell's, and is positive where its positive end is on top.", "in_order": [{"state": "the surface before the step", "is": "a minimum", "lengths_Å": {"Zn92–Cl116": 2.51, "In114–Cl116": 2.48}, "stiff_vibrations_per_cm": [3823], "bonded_neighbours_Å": {"Zn92": "O85 1.95, O83 1.95, O80 1.99, Cl116 2.51", "In114": "O103 1.98, O106 2.11, Cl115 2.34, Cl116 2.48", "Cl116": "In114 2.48, Zn92 2.51"}, "bader_charges_e": {"Zn92": 1.27, "In114": 1.75, "Cl116": -0.66}, "gap_eV": {"r²SCAN+rVV10": 1.6, "HSE06-D3(BJ)": 2.91}, "band_edges_from_the_vacuum_eV": {"r²SCAN+rVV10": {"highest_filled": -5.85, "lowest_empty": -4.25}, "HSE06-D3(BJ)": {"highest_filled": -6.66, "lowest_empty": -3.76}}, "dipole_e_Å": -0.61}, {"state": "the arriving gas", "is": "a molecule of H₂O", "lengths_Å": {"O117–H118": 0.96}, "stiff_vibrations_per_cm": [1642, 3811, 3913], "bonded_neighbours_Å": {"O117": "H118 0.96, H119 0.96", "H118": "O117 0.96"}, "bader_charges_e": {"O117": -1.13, "H118": 0.57}, "homo_lumo_gap_eV": {"r²SCAN+rVV10": 7.22, "HSE06-D3(BJ)": 7.97}}, {"state": "the adsorbed complex", "is": "a minimum off the path, the lowest that was found with the gas whole, which may lie at another site", "energy_eV": -1.31, "lengths_Å": {"O117–H118": 1.04, "O117–Zn95": 1.99, "H118–O103": 1.52}, "stiff_vibrations_per_cm": [1675, 2431, 3228, 3468], "bonded_neighbours_Å": {"Zn95": "O83 1.98, O81 1.98, O88 1.99, O117 1.99", "O103": "Zn97 1.90, In114 1.98", "O117": "H119 0.99, H118 1.04, Zn95 1.99", "H118": "O117 1.04"}, "bader_charges_e": {"Zn95": 1.3, "O103": -1.25, "O117": -1.26, "H118": 0.64, "sum over the atoms from the gas": 0.0}, "gap_eV": {"r²SCAN+rVV10": 1.65, "HSE06-D3(BJ)": 2.96}, "dipole_e_Å": -1.03, "other_bonds_since_the_reactants": "Zn95–O117 formed, and Zn95–O103 and Zn95–O107 parted"}, {"state": "the surface after the step", "is": "a minimum", "lengths_Å": {"In114–O117": 2.1}, "stiff_vibrations_per_cm": [3815, 3834], "bonded_neighbours_Å": {"Zn92": "O85 1.96, O83 1.97, O80 2.01, O117 2.02", "In114": "O103 1.98, O117 2.10, O106 2.12, Cl115 2.34", "O117": "H119 0.96, Zn92 2.02, In114 2.10"}, "bader_charges_e": {"Zn92": 1.3, "In114": 1.81, "O117": -1.23}, "gap_eV": {"r²SCAN+rVV10": 1.58, "HSE06-D3(BJ)": 2.89}, "band_edges_from_the_vacuum_eV": {"r²SCAN+rVV10": {"highest_filled": -5.72, "lowest_empty": -4.13}, "HSE06-D3(BJ)": {"highest_filled": -6.52, "lowest_empty": -3.63}}, "dipole_e_Å": -0.54, "other_bonds_since_the_reactants": "Zn92–O117 formed"}, {"state": "the leaving gas", "is": "a molecule of HCl", "lengths_Å": {"H118–Cl116": 1.28}, "stiff_vibrations_per_cm": [2970], "bonded_neighbours_Å": {"Cl116": "H118 1.28", "H118": "Cl116 1.28"}, "bader_charges_e": {"Cl116": -0.29, "H118": 0.29}, "homo_lumo_gap_eV": {"r²SCAN+rVV10": 7.77, "HSE06-D3(BJ)": 8.29}}]}, "structures": {"about": "Positions in Å of the reacting groups and the atoms that hold them, with the vacuum along +z. The slab is periodic in its plane, so two bonded atoms may be printed a cell apart. The minima and saddles are r²SCAN+rVV10's.", "the surface before the step": "O80 1.78 6.29 14.91; O83 1.80 9.73 14.96; O85 -0.93 8.02 14.75; Zn92 0.92 8.03 15.35; O103 -0.65 10.01 16.89; O106 -1.84 6.95 17.31; In114 -0.68 8.49 18.16; Cl115 -1.28 8.45 20.42; Cl116 1.59 7.59 17.73", "the surface after the step": "O80 1.79 6.28 14.93; O83 1.79 9.74 14.96; O85 -0.94 8.03 14.75; Zn92 0.92 8.02 15.40; O103 -0.70 10.06 16.92; O106 -1.86 6.96 17.31; In114 -0.63 8.48 18.12; Cl115 -0.93 8.23 20.43; O117 1.20 7.76 17.38; H119 1.40 6.85 17.60"}, "run_times": ["search for the lowest product with the learned potential PET-MAD and D3(BJ), 2 runs (118 to 119 atoms): 383 to 482 s each on 16 vCPUs (AMD EPYC).", "first guesses at the step's saddles with the learned potential PET-MAD and D3(BJ), 3 runs (118 to 119 atoms): 356 to 798 s each on 16 vCPUs (AMD EPYC, Intel Xeon).", "relaxations with a learned potential, and not DFT, 4 runs (116 to 119 atoms): 24 to 48 s each on one shared H100.", "checks of the proposed structures with the learned potential PET-MAD and D3(BJ), 4 runs (118 to 119 atoms): 26 to 259 s each on 8 vCPUs (AMD EPYC, Intel Xeon).", "r²SCAN+rVV10 relaxation in our DFT code, with the learned potential PET-MAD choosing the steps, 25 runs (114 to 119 atoms): 33 to 157 s each on 16 vCPUs (AMD EPYC, Intel Xeon).", "r²SCAN+rVV10 single point in our DFT code, with a search for lower electronic states, 25 runs (114 to 119 atoms): 41 to 215 s each on 16 vCPUs (AMD EPYC, Intel Xeon, Intel Xeon 6975P-C, Intel Xeon Platinum 8488C).", "r²SCAN+rVV10 relaxation of a molecule in our DFT code, with the learned potential PET-MAD choosing the steps, 3 runs (2 to 4 atoms): 10 to 45 s each on 8 vCPUs (AMD EPYC, Intel Xeon).", "r²SCAN+rVV10 single point of a molecule in our DFT code, with a search for lower electronic states, 3 runs (2 to 4 atoms): 12 to 51 s each on 8 vCPUs (AMD EPYC, Intel Xeon).", "search for the step's paths with the learned potential PET-MAD and D3(BJ), 2 runs (119 atoms): 7,192 to 7,359 s each on 16 vCPUs (AMD EPYC, Intel Xeon).", "searches for saddles and their ends with a learned potential, and not DFT, 6 runs (119 atoms): 38 to 595 s each on one shared H100.", "turning groups about their bonds, with no energies, 2 runs: 2 s each on 4 vCPUs (AMD EPYC).", "r²SCAN+rVV10 search for saddles and their ends in our DFT code, with the learned potential PET-MAD choosing the steps, 2 runs (119 atoms): 6,179 to 7,020 s each on 16 vCPUs (AMD EPYC).", "rev-vdW-DF2 single point in our DFT code, with a search for lower electronic states, 8 runs (116 to 119 atoms): 34 to 79 s each on 16 vCPUs (AMD EPYC, Intel Xeon, Intel Xeon 6975P-C).", "RPBE single point in our DFT code, with a search for lower electronic states, 8 runs (116 to 119 atoms): 28 to 88 s each on 16 vCPUs (AMD EPYC, Intel Xeon).", "HSE06-D3(BJ) single point in our DFT code, with a search for lower electronic states, 2 runs (117 atoms): 284 to 318 s each on 16 vCPUs (AMD EPYC, Intel Xeon).", "ωB97M-V single point in our DFT code, with a search for lower electronic states, 2 runs (117 atoms): 476 to 1,107 s each on 16 vCPUs (AMD EPYC, Intel Xeon).", "rev-vdW-DF2 single point of a molecule in our DFT code, with a search for lower electronic states, 2 runs (2 to 3 atoms): 10 to 11 s each on 8 vCPUs (AMD EPYC).", "RPBE single point of a molecule in our DFT code, with a search for lower electronic states, 2 runs (2 to 3 atoms): 6 s each on 8 vCPUs (AMD EPYC).", "HSE06-D3(BJ) single point of a molecule in our DFT code, with a search for lower electronic states, 2 runs (2 to 3 atoms): 11 to 12 s each on 8 vCPUs (AMD EPYC).", "ωB97M-V single point of a molecule in our DFT code, with a search for lower electronic states, 2 runs (2 to 3 atoms): 27 to 34 s each on 8 vCPUs (AMD EPYC).", "HSE06-D3(BJ) single point in our DFT code, with a search for lower electronic states, 6 runs (116 to 119 atoms): 14 to 21 s each on one H100.", "ωB97M-V single point in our DFT code, with a search for lower electronic states, 6 runs (116 to 119 atoms): 24 to 32 s each on one H100.", "r²SCAN+rVV10 force constants by finite differences in our DFT code, 6 runs (116 to 119 atoms): 398 to 1,110 s each on 16 vCPUs (AMD EPYC, Intel Xeon, Intel Xeon 6975P-C).", "r²SCAN+rVV10 force constants by finite differences in our DFT code, 2 runs (2 to 3 atoms): 23 to 35 s each on 8 vCPUs (AMD EPYC)."]}